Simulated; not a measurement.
{"formula": "C18H8N5S2", "space_group": "P2_1/m", "property": "optical response and colour of a metal", "method": {"name": "r²SCAN+rVV10", "program": "dft", "known_error": "In our tests on 21 metals, its reflectance near 633 nm missed the measured one by 4 percentage points in the median, but by 19 to 28 in copper, TiN and AuAl₂, and in an earlier test by 38 in VN."}, "notes": ["The spectrum is that of independent particles, without local fields or spin–orbit coupling. The free electrons' damping isn't calculated, but taken as 0.1 eV. The transitions between bands are smeared by 0.1 eV, and their lifetimes, which would smooth peaks and dips, are left out.", "A reflectance is a flat surface's at normal incidence, and the colour is that of its mirror reflection in daylight. They and ε are means over polarisations. The film is free-standing and has that mean ε, and the sunlight is AM1.5G. The sphere is far smaller than the wavelength, and a value for a range is a mean over photon energy. The dip is the lowest clear local minimum from 390 to 750 nm, and its place is only rough.", "The lowest plasmon is taken as the first energy at which ε₁ rises through zero with an ε₂ under 2, or under 5 if that zero is sharp. The strongest peak of energy loss can lie far higher.", "The remaining notes are on the crystal's structure and ground state.", "Without a U, r²SCAN+rVV10 can turn an insulating salt or complex with moments into a metal."], "caution": "Some of these results are doubtful; see the notes after them.", "structure": {"cell": {"a": 3.693, "b": 12.375, "c": 16.222, "beta": 97.47}, "sites": [["C", "2e", 0.1206, 0.25, 0.2761], ["C", "2e", 0.2878, 0.25, 0.2024], ["C", "2e", 0.6117, 0.25, 0.0542], ["C", "2e", 0.7804, 0.25, 0.9812], ["C", "4f", 0.0289, 0.1533, 0.314], ["C", "4f", 0.1299, 0.6541, 0.0584], ["C", "4f", 0.3691, 0.1513, 0.1638], ["C", "4f", 0.3979, 0.1929, 0.6493], ["C", "4f", 0.4565, 0.6932, 0.4896], ["C", "4f", 0.4732, 0.6511, 0.9076], ["C", "4f", 0.4701, 0.1353, 0.5791], ["H", "4f", 0.3009, 0.0751, 0.1908], ["H", "4f", 0.4115, 0.5748, 0.9356], ["H", "4f", 0.394, 0.6503, 0.5441], ["H", "4f", 0.4719, 0.0479, 0.5802], ["N", "2e", 0.2776, 0.25, 0.7936], ["N", "4f", 0.0486, 0.5776, 0.0931], ["N", "4f", 0.0494, 0.5735, 0.6548], ["S", "4f", 0.3152, 0.1389, 0.7433]], "relaxed_in": "r²SCAN+rVV10", "starting_structure": "a measured one from the Crystallography Open Database"}, "values": {"unscreened_plasma_energy_of_free_electrons_eV": 0.77, "least_unscreened_plasma_energy_over_polarisations_eV": 0.09, "polarisation_of_plasmon_and_onset": "in the direction in which the crystal conducts best", "lowest_plasmon_eV": 0.68, "interband_onset_eV": null, "width_of_clear_window_above_plasmon_eV": 0.45, "reflectance_percent": {"450 nm": 13, "550 nm": 36, "633 nm": 21, "650 nm": 19}, "permittivity_at_633_nm": {"ε1": 2.8, "ε2": 4.1}, "dip_in_reflectance": {"wavelength_nm": 530, "reflectance_percent": 8}, "interband_ε2": {"0.5 eV": 1.8, "0.75 eV": 1.5, "1 eV": 0.37, "1.25 eV": 4.9, "1.5 eV": 4.0, "2 eV": 3.9, "3 eV": 0.7, "5 eV": 4.1}, "colour_CIELAB": {"L*": 54, "a*": 8, "b*": 21, "C*": 23}, "sunlight_absorbed_by_an_opaque_piece_percent": 81, "daylight_through_a_10_nm_film_percent": 89, "width_of_hyperbolic_range_eV": 0.31, "absorption_of_a_small_sphere_in_water_um2_per_um3": {"400 to 700 nm": 6.6, "700 to 1350 nm": 3.1}, "mean_interband_ε2_from_800_to_2500_nm": 2.4}, "ground_state": {"method": "r²SCAN+rVV10", "program": "dft", "energy_above_hull_meV_per_atom": 371, "magnetic_order": "ferromagnetic", "kind_of_order_is_decided_in_this_method": false}, "notes_on_the_results": {"notes": ["The free electrons' plasma energy is 0.77 eV (1.3 along a, 0.1 along b and 0.1 perpendicular to the ab plane). The plasmon is given for light polarised in the direction in which the crystal conducts best. With the transitions between bands, the lowest plasmon lies at 0.68 eV, where that polarisation's ε₁ rises through zero and ε₂, with the free electrons' part, is 1.1.", "Up to 8 eV, the mean ε₂ of the transitions between bands has 8 peaks, of which the lowest in energy and the most prominent are 1.7 at 0.6 eV, 5.4 at 1.4 eV, 5.6 at 3.3 eV and 3.9 at 4.9 eV. For light polarised in the direction in which the crystal conducts best, the ε₂ of the transitions between bands is already over 1 at 0.3 eV, the lowest energy that is looked at, so no onset is given. But it falls under 1 higher up. Counting only energies below 5 eV, it stays there longest from 2.05 eV, and that stretch ends at 3.12 eV. It stays under 1 from the plasmon up to 1.13 eV, which is a clear window of 0.45 eV.", "At 633 nm, by axis, ε is 0.12 + 8.2i at 35° from a, 2.6 + 4.0i at 42° from c and 5.6 + 0.02i along b. Depending on the polarisation, the reflectance runs from 3 to 44%, a contrast of 41 points.", "Between 0.5 and 5 eV, a small sphere of it in water absorbs with its most prominent peak at 2.16 eV, where its cross-section for each volume is 68 μm² per μm³ and ε is −3.4 + 1.1i for the polarisation that absorbs most. The sphere's plasmon needs ε₁ near −3.5 and a small ε₂.", "From 0.3 eV, the lowest energy that is looked at, to 0.61 eV the crystal is hyperbolic: ε₁ is negative for one polarisation and positive for another, and in both larger in size than ε₂. The loss matters least at 0.30 eV, where ε is −12 + 7.4i perpendicular to the bc plane and 4.7 + 0.04i along b. Its upper end is set by the negative ε₁, and just beyond it ε is −1.7 + 1.7i nearly perpendicular to the bc plane.", "These are the figures of the magnetic order that is given, and can change much with that order. The plasma energy and colour can be far off if the moments are false. Its free electrons move almost only along one direction. Such a metal often opens a gap by a Peierls distortion, which needs a larger cell or less symmetry than the relaxation allows.", "Along the direction that has next to no free electrons, ε₁ is negative near 2.2 eV, just above a strong transition between bands. Local fields would move that resonance up, and its lifetime, which the smearing here gives no far tail, would weaken it. So a contrast, a colour or a hyperbolic range that rests on it is unreliable.", "The remaining notes are on the crystal's structure and ground state.", "Its volume ends 6% smaller than in the measured structure from which it began. The calculation leaves out thermal and zero-point expansion.", "The magnetic order is undecided, since no order with opposed spins was tried. DFT often gives a metal weak moments that the real one lacks, so this one's may not be real.", "The ground state's Fermi level lies about 0.2 eV above a gap of about 0.9 eV, with 2 electrons between them for every 66 atoms, and about 0.9 eV below a gap of about 1.5 eV, with 6 holes between them for every 66 atoms."]}, "run_times": {"this_property": ["r²SCAN+rVV10 single point with independent-particle optics (66 atoms, 126 k-points, 357 bands, k·p interpolation between the k-points, spin-polarised): 11 min on 16 vCPUs (Intel Xeon)."]}}